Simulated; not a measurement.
{"formula": "LaSF", "space_group": "P4/nmm", "property": "spin–orbit splittings at the band edges", "method": {"name": "r²SCAN with spin–orbit coupling", "program": "dft", "known_error": "In our tests on 11 semiconductors with no atom heavier than tellurium, r²SCAN's split-off energies were typically 5% under the measured ones (in Carrier and Wei, arXiv:cond-mat/0403409), while its gaps are usually too narrow, and its spin splittings have had only one test against measurement (Sakano et al., arXiv:1205.3005)."}, "notes": ["The bands, and so the gap, were made self-consistent with spin–orbit coupling, with no atom moved.", "The crystal has an inversion, which with time reversal keeps every level twofold, so no band's spins are split.", "The remaining notes are on the crystal's structure and ground state.", "The gap in r²SCAN is typically 20 to 30% too narrow, by our tests."], "caution": "The crystal's structure or ground state is in some doubt; see the notes after the results.", "structure": {"origin_choice": 2, "cell": {"a": 4.054, "c": 6.972}, "sites": [["La", "2c", 0.25, 0.25, 0.2299], ["S", "2c", 0.25, 0.25, 0.6517], ["F", "2a", 0.75, 0.25, 0]], "relaxed_in": "r²SCAN", "starting_structure": "a measured one from the Crystallography Open Database"}, "values": {"r²SCAN_gap_without_the_coupling_eV": 1.87, "r²SCAN_gap_with_the_coupling_eV": 1.84, "valence_top_at": "Γ", "conduction_bottom_at": "Γ", "valence_split_off_energy_eV": 0.16, "valence_spin_splitting_meV": 0, "valence_spin_splitting_coefficient_α_eV_Å": 0, "conduction_spin_splitting_meV": 0, "conduction_spin_splitting_coefficient_α_eV_Å": 0}, "measured": ["Measured: band gap 2.71 eV (powder, diffuse reflectance).", "Measured: optical gap 3.0 eV (tetragonal, PbFCl type, diffuse reflectance)."], "ground_state": {"method": "r²SCAN", "program": "dft", "energy_above_hull_meV_per_atom": 0, "magnetic_order": "none"}, "notes_on_the_results": {"notes": ["Without the coupling, the valence edge at Γ has three levels within 75 meV. With it, the second pair of levels there lies 53 meV lower than the first, and the third 200 meV lower. That fits one threefold level which the crystal field has split, with a split-off energy of 164 meV, though the levels' orbitals weren't examined.", "Without the coupling, the conduction edge isn't a threefold level that lies clear of the other bands, so it gets no split-off energy.", "The remaining notes are on the crystal's structure and ground state.", "Learned potentials relaxed some other structures of this formula and put them higher, and DFT didn't calculate them, so one may still be lower."]}, "run_times": {"this_property": ["r²SCAN+SOC single point with band energies (6 atoms, 72 k-points, with a search for the band edges): 13 s on 16 vCPUs (AMD EPYC)."]}}